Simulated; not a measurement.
{"material": "amorphous Ta₃₆Ti₂₉Nb₂₈Te₇ oxide", "family": "optical oxide films and glasses", "design": {"base": "Ta", "second": "Ti", "second_percent": 29, "third": "Nb", "third_percent": 28, "fourth": "Te", "fourth_percent": 7}, "nominal_atomic_percent": {"Nb": 8.43, "O": 69.88, "Ta": 10.84, "Te": 2.11, "Ti": 8.73}, "method": "One cell of this glass, which learned potentials quenched from the melt and DFT then relaxed. One cell's values scatter about the glass's. Springs kept the hot anions from pairing. So fast a quench leaves more disorder than a real glass has, and the composition may really crystallise or unmix. VASP then calculated the cells in r²SCAN+rVV10 at one k-point, without spin. A cell counts as relaxed if no force is over 0.15 eV/Å. A learned potential proposes how the ions follow a strain or a field, and directions in which it slides are pinned. That can leave one cell's modulus a fifth too high. The moduli are Voigt's averages, an upper bound. Neighbours are counted within 1.32 times the cation's usual distance to its three nearest anions, and their means are over the cations. The mean bond length averages each kind of bond's median. The formation energy is from the elements' crystals and molecules, whose runs had their own cutoff and k-meshes, with no correction. The electrons' responses are plain r²SCAN's. The spectrum is of independent electrons on a finer mesh, with the empty bands raised by HSE06's shift. Tauc's line is fitted where α is 30,000 to 200,000 per cm, and no gap is given where it ends well below the cells' lowest transitions. The index is at 633 nm, from ε∞ in a finite field, with that spectrum's dispersion.", "check_against_measurements": {"summary": "Against measurements on dense films and bulk glasses of oxides and oxynitrides, this method's mean error, and its root-mean-square error in a change, were: density 1% low and 5% (45 cases); Young's modulus 18% low and 21% (29 cases); index 1% high and 3% (34 cases); dielectric constant κ 3% low and 37% (76 cases); Tauc gap 13% low and 23% (31 cases, and 1 with no value). Over amorphous materials of all sorts, they were 1% high and 2% for 50 bond lengths, and 1% high and 13% for 53 coordination numbers. No formation energy or thermal conductivity was compared.", "properties": {"density": {"bar": "met", "least_change_taken_as_resolved": "12%"}, "Young's modulus": {"bar": "missed, with an error in a change of 21% (23% among films), against a bar of 11% and 64% for predicting no change", "least_change_taken_as_resolved": "26%"}, "refractive index": {"bar": "missed, with an error in a change of 4.1% among films, against a bar of 3.5% and 19% for predicting no change", "least_change_taken_as_resolved": "7%"}, "dielectric constant κ": {"bar": "missed, with an error in a change of 37% (45% among films), against a bar of 15% and 90% for predicting no change", "least_change_taken_as_resolved": "57%"}, "Tauc gap": {"bar": "missed, with an error in a change of 23%, against a bar of 9% and 39% for predicting no change", "least_change_taken_as_resolved": "26%"}, "mean bond length": {"bar": "missed, with an error in a change of 2.7% among films, against a bar of 2% and 22% for predicting no change", "least_change_taken_as_resolved": "4%"}, "mean coordination number": {"bar": "missed, with an error in a change of 13% (15% among films), against a bar of 10% and 69% for predicting no change", "least_change_taken_as_resolved": "17%"}}}, "atoms_in_the_cell": {"Nb": 9, "O": 72, "Ta": 11, "Te": 2, "Ti": 9}, "density_g_per_cm3": 5.34, "youngs_modulus_gpa": 84.079, "mean_coordination": 5.548, "mean_bond_length_angstrom": 1.954, "formation_energy_ev_per_atom": -2.924, "static_dielectric_constant": 25.729, "refractive_index": 2.171, "tauc_gap_ev": 4.121, "bulk_modulus_gpa": 59.793, "shear_modulus_gpa": 33.216, "electronic_dielectric_constant": 4.476, "hse06_gap_between_levels_at_gamma_ev": 4.142, "failures": [], "structure_from_the_learned_potential": {"cubic_cell_side_angstrom": 11.371, "positions_angstrom": {"Nb": [[7.617, 8.292, 7.752], [8.507, 11.327, 7.429], [5.183, 1.453, 7.796], [1.509, 1.919, 11.357], [4.45, 3.322, 10.807], [2.409, 8.609, 8.57], [4.422, 11.16, 10.31], [2.296, 4.294, 6.346], [5.861, 8.57, 1.118]], "O": [[8.841, 1.114, 8.987], [7.924, 5.055, 3.002], [7.864, 11.231, 3.983], [5.048, 5.987, 8.123], [7.874, 3.273, 1.286], [0.168, 3.038, 0.174], [6.377, 4.712, 10.984], [3.979, 5.031, 5.682], [5.408, 10.39, 4.651], [3.981, 2.746, 4.311], [3.81, 1.386, 11.152], [3.847, 0.224, 2.633], [4.087, 8.335, 1.828], [6.606, 9.264, 2.605], [6.984, 1.051, 6.891], [8.057, 9.753, 8.749], [0.678, 5.291, 6.141], [4.172, 7.473, 4.578], [10.336, 4.165, 4.218], [5.467, 2.726, 9.422], [0.66, 0.359, 6.337], [2.091, 2.527, 6.629], [3.172, 7.614, 7.13], [9.544, 1.251, 0.006], [1.337, 6.905, 3.634], [3.189, 9.846, 9.844], [9.311, 0.829, 5.957], [5.234, 3.146, 6.872], [5.248, 7.754, 10.595], [8.851, 7.249, 6.776], [5.419, 4.525, 3.341], [4.382, 0.7, 6.239], [10.262, 4.662, 1.632], [4.011, 5.181, 10.459], [0.466, 8.89, 5.616], [10.03, 6.881, 11.166], [3.348, 5.741, 2.392], [5.387, 10.294, 0.249], [7.775, 8.512, 0.361], [0.161, 0.483, 3.235], [1.856, 4.282, 4.113], [1.593, 0.317, 1.083], [4.923, 3.49, 1.292], [7.63, 3.444, 5.322], [2.514, 3.313, 10.296], [1.191, 5.491, 0.292], [6.204, 6.567, 1.482], [2.312, 10.225, 7.325], [9.054, 1.917, 3.387], [5.925, 8.189, 6.897], [7.37, 6.937, 9.086], [2.59, 0.383, 4.691], [3.48, 0.99, 8.479], [7.567, 7.78, 4.406], [10.35, 10.763, 8.042], [2.403, 2.861, 1.704], [10.033, 9.789, 4.102], [6.357, 5.686, 5.681], [2.404, 7.154, 9.781], [5.816, 0.064, 9.112], [0.627, 8.704, 8.414], [9.259, 3.993, 10.393], [0.611, 0.888, 9.968], [1.718, 9.357, 3.094], [6.111, 1.8, 4.409], [7.871, 9.814, 6.264], [10.327, 9.877, 10.622], [10.684, 8.28, 2.005], [2.523, 4.871, 8.058], [10.327, 6.837, 4.391], [9.339, 10.464, 1.592], [0.206, 5.036, 9.418]], "Ta": [[3.348, 3.884, 2.883], [9.601, 8.682, 0.493], [6.491, 4.775, 1.703], [4.708, 6.815, 6.327], [9.687, 11.348, 3.127], [5.758, 6.198, 9.832], [2.008, 5.323, 9.943], [1.957, 11.203, 2.889], [5.712, 3.718, 5.144], [10.712, 5.108, 11.182], [11.336, 8.362, 3.834]], "Te": [[8.23, 2.48, 10.83], [8.306, 6.257, 5.153]], "Ti": [[0.307, 5.362, 4.393], [10.319, 0.182, 9.864], [0.42, 10.055, 6.975], [9.263, 3.781, 2.803], [7.009, 9.664, 4.445], [7.927, 1.651, 4.992], [2.413, 0.655, 6.63], [3.154, 7.402, 3.079], [4.536, 0.624, 4.285]]}}, "structure_relaxed_by_dft": {"cubic_cell_side_angstrom": 11.32, "positions_angstrom": {"Nb": [[7.628, 8.208, 7.769], [8.482, 11.232, 7.398], [5.253, 1.469, 7.722], [1.491, 1.948, 0.052], [4.432, 3.325, 10.797], [2.419, 8.548, 8.49], [4.39, 11.17, 10.176], [2.248, 4.362, 6.37], [5.832, 8.59, 1.011]], "O": [[8.781, 1.124, 8.96], [7.93, 5.116, 2.921], [7.733, 11.276, 3.886], [5.055, 5.932, 8.163], [7.795, 3.193, 1.337], [0.157, 3.089, 0.082], [6.319, 4.54, 10.913], [3.945, 4.993, 5.696], [5.494, 10.281, 4.613], [3.983, 2.789, 4.266], [3.7, 1.378, 11.125], [3.893, 0.05, 2.587], [4.152, 8.277, 1.848], [6.672, 9.174, 2.54], [7.037, 1.114, 6.793], [8.098, 9.686, 8.744], [0.61, 5.361, 6.153], [4.158, 7.443, 4.599], [10.234, 4.224, 4.246], [5.409, 2.632, 9.408], [0.709, 0.496, 6.448], [2.205, 2.579, 6.585], [3.164, 7.494, 7.116], [9.549, 1.295, 0.019], [1.205, 6.987, 3.698], [3.189, 9.843, 9.757], [9.301, 0.685, 5.858], [5.341, 3.159, 6.854], [5.195, 7.817, 10.461], [8.862, 7.218, 6.734], [5.39, 4.641, 3.326], [4.413, 0.718, 6.185], [10.213, 4.566, 1.632], [3.989, 5.213, 10.501], [0.224, 9.08, 5.527], [9.912, 6.857, 11.111], [3.239, 5.789, 2.398], [5.356, 10.314, 0.2], [7.712, 8.526, 0.229], [0.063, 10.778, 3.433], [1.808, 4.339, 4.146], [1.357, 0.509, 1.368], [4.872, 3.472, 1.344], [7.642, 3.417, 5.057], [2.508, 3.358, 10.304], [1.123, 5.531, 0.344], [6.182, 6.524, 1.228], [2.358, 10.163, 7.227], [9.234, 1.816, 3.336], [5.903, 8.141, 6.991], [7.392, 6.859, 9.099], [2.579, 0.341, 4.664], [3.501, 0.979, 8.421], [7.355, 7.627, 4.491], [10.323, 10.773, 8.022], [2.336, 2.936, 1.716], [9.335, 9.418, 3.947], [6.329, 5.579, 5.731], [2.37, 7.188, 9.8], [5.842, 0.038, 8.982], [0.628, 8.652, 8.298], [9.137, 3.97, 10.36], [0.678, 0.854, 9.975], [1.92, 9.146, 3.04], [6.076, 1.775, 4.363], [7.814, 9.757, 6.268], [10.35, 9.849, 10.501], [10.704, 8.368, 1.877], [2.493, 4.896, 8.093], [10.174, 6.909, 4.298], [9.171, 10.45, 1.45], [0.185, 5.052, 9.392]], "Ta": [[3.303, 3.942, 2.893], [9.541, 8.692, 0.392], [6.47, 4.766, 1.689], [4.775, 6.749, 6.305], [9.522, 11.152, 3.077], [5.746, 6.18, 9.858], [1.994, 5.352, 9.973], [2.065, 11.024, 2.933], [5.684, 3.713, 5.076], [10.618, 5.092, 11.117], [11.224, 8.536, 3.719]], "Te": [[8.15, 2.443, 10.811], [8.402, 6.224, 5.109]], "Ti": [[0.276, 5.432, 4.403], [10.291, 0.248, 9.849], [0.428, 10.09, 6.975], [9.22, 3.732, 2.824], [7.17, 9.497, 4.333], [7.919, 1.593, 4.943], [2.473, 0.684, 6.667], [3.115, 7.454, 3.11], [4.636, 0.495, 4.275]]}}, "run_times": ["melt and quench on the learned potential PET-MAD-S 1.6 (with VASP's single points, to correct its pressure), 6 runs (99 to 103 atoms): 4,501 to 12,977 s each on 4 vCPUs (AMD EPYC, Intel Xeon).", "r²SCAN+rVV10 relaxation in VASP, 6 runs (99 to 103 atoms): 997 to 5,837 s each on 16 vCPUs (AMD EPYC, Intel Xeon).", "r²SCAN response to a field in VASP, 4 runs (103 atoms): 1,398 to 3,985 s each on 16 vCPUs (AMD EPYC, Intel Xeon).", "r²SCAN+rVV10 force constants in VASP, 4 runs (103 atoms): 784 to 1,145 s each on 16 vCPUs (AMD EPYC, Intel Xeon).", "r²SCAN+rVV10 elastic constants in VASP, 6 runs (99 to 103 atoms): 1,402 to 1,668 s each on 16 vCPUs (AMD EPYC, Intel Xeon).", "HSE06 levels in VASP, 4 runs (103 atoms): 232 to 419 s each on 16 vCPUs (AMD EPYC, Intel Xeon).", "r²SCAN optical spectrum in VASP, 4 runs (103 atoms): 831 to 1,450 s each on 16 vCPUs (AMD EPYC)."]}